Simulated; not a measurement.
{"formula": "Ta4VFe3", "space_group": "Pmmm", "property": "relaxed structure and formation energy", "method": {"name": "r²SCAN", "program": "our DFT code", "known_error": "On magnetic metals in our tests, it missed measured formation enthalpies by 0.08 eV per atom and volumes by 2% on average. Its competing phases and elements may have used any of our builds. Put on one zero, their energies agreed within 0.13 meV per atom in nine of ten, but about one magnetic run in fifty ended in another state."}, "notes": ["A learned potential took the relaxation's first steps, and DFT finished it. No distortion of lower symmetry was looked for, except any that an order of spins or orbitals brings, so the crystal may be unstable against one.", "The values with spin–orbit coupling rest on a further run, with no atom moved and the spins started along c. All the others leave it out. In our tests on six compounds, our DFT code and VASP differed by 0.01 eV per atom on average in the coupling's effect on the formation energy.", "The hull is built from a list of measured and predicted phases of these elements, in the same method. Most of those were relaxed by a learned potential and then loosely by DFT, which in a few left the potential's cell as it was.", "In our tests the cohesive energies of 22 transition metals missed by 0.4 eV per atom on average, and a compound carries its elements' errors in proportion.", "The states at the Fermi level are averaged over about 0.1 eV.", "A label such as Ta1 counts that element's sites, in the structure's order.", "The formation energy is relative to bcc Ta, bcc V and ferromagnetic bcc Fe.", "Our list of phases has no other structure of this formula, so none was compared.", "r²SCAN puts the magnetic metals Cr, Fe and Co too low in energy beside many of their compounds, so one that has been made can seem unstable, most of all where that element is among its competing phases. In our tests, the formation energies of CoSb, Co₂P, Zr₂Co, HfCo₂, FeGe, FeSi and Cr₃Si lay about 0.1 to 0.2 eV per atom above measured ones, but those of Pt's alloys with Cr or Fe (CrPt₃, FePt, FePt₃ and Fe₃Pt) lay about as far below.", "r²SCAN can give a metal moments that are too large, or that the real one lacks, and can choose the wrong order."], "caution": "Some of these results are doubtful; see the notes after them.", "values": {"formation_energy_eV_per_atom": -0.027, "energy_above_hull_meV_per_atom": 79, "cohesive_energy_eV_per_atom": 6.34, "band_gap_eV": 0.0, "states_at_fermi_level_per_eV_per_atom": 0.84, "unenhanced_sommerfeld_coefficient_mJ_per_K2_per_mol_of_atoms": 1.98, "density_g_per_cm3": 13.4, "volume_Å3_per_atom": 14.59, "magnetic_order": "antiferromagnetic", "kind_of_order_is_decided_in_this_method": false, "net_moment_μB_per_formula_unit": 0.0, "formation_energy_with_spin_orbit_eV_per_atom": -0.041, "band_gap_with_spin_orbit_eV": 0.0, "states_at_fermi_level_with_spin_orbit_per_eV_per_atom": 0.86, "dimensions_of_bonding": 3, "is_polar": false, "nearest_neighbours_Å": {"Ta–Fe": 2.64, "Ta–V": 2.66}, "neighbours": {"Ta1": "4 V at 2.66 Å, 4 Fe at 2.71 Å and 6 Ta (2 at 3.07 and 4 at 3.11 Å)", "Ta2": "8 Fe (4 at 2.64 and 4 at 2.66 Å) and 6 Ta (4 at 3.06 and 2 at 3.07 Å)", "Ta3": "6 Fe (2 at 2.65 and 4 at 2.66 Å), 2 V at 2.70 Å and 6 Ta (2 at 3.06, 2 at 3.07 and 2 at 3.11 Å)", "V": "8 Ta (4 at 2.66 and 4 at 2.70 Å), 2 V at 3.07 Å and 4 Fe at 3.11 Å", "Fe1": "8 Ta (4 at 2.65 and 4 at 2.66 Å) and 6 Fe (4 at 3.06 and 2 at 3.07 Å)", "Fe2": "8 Ta (2 at 2.64, 4 at 2.66 and 2 at 2.71 Å), 4 Fe (2 at 3.06 and 2 at 3.07 Å) and 2 V at 3.11 Å"}, "lowest_mixture_of_other_formulas": [{"formula": "Ta2VFe3", "space_group": "P6_3/mmc", "share_of_atoms": 0.75, "formation_energy_eV_per_atom": -0.139, "structure_is_by_analogy": true}, {"formula": "Ta", "space_group": "P-42_1m", "share_of_atoms": 0.25, "formation_energy_eV_per_atom": -0.01, "lies_below_the_elements_reference": true, "structure_is_from": "the Materials Project"}], "energy_above_that_mixture_meV_per_atom": 79}, "structure": {"cell": {"a": 3.07, "b": 4.338, "c": 8.766}, "sites": [["Ta", "1a", 0, 0, 0], ["Ta", "1c", 0, 0, 0.5], ["Ta", "2r", 0, 0.5, 0.254], ["V", "1f", 0.5, 0.5, 0], ["Fe", "1h", 0.5, 0.5, 0.5], ["Fe", "2s", 0.5, 0, 0.2545]], "relaxed_in": "r²SCAN", "before_relaxation": {"source": "a calculated one from the Alexandria database", "space_group": "Pmmm", "cell": {"a": 3.073, "b": 4.35, "c": 8.767}, "sites": [["Ta", "1a", 0, 0, 0], ["Ta", "1c", 0, 0, 0.5], ["Ta", "2r", 0, 0.5, 0.2542], ["V", "1f", 0.5, 0.5, 0], ["Fe", "1h", 0.5, 0.5, 0.5], ["Fe", "2s", 0.5, 0, 0.2549]]}}, "notes_on_the_results": {"notes": ["The magnetic order is undecided, since the lowest states are too close to rank with confidence.", "In its magnetic order, a distortion strains the crystal by up to 0.8% and shifts atoms by up to 0.04 Å, which is averaged out in the structure that is given."]}, "run_times": {"relaxation_and_ground_state": ["The learned potential PET-OMat, first guess at the structure, which DFT may not use (8 atoms): 7 s on 4 vCPUs (AMD EPYC).", "Our DFT code, r²SCAN single point, 5 runs (8 atoms, spin-polarised): from 23 s (240 k-points, light settings) to 29 s (80 k-points) on 4 vCPUs (AMD EPYC), summing to 2.2 min.", "Our DFT code, r²SCAN relaxation, 6 runs (spin-polarised): from 11 s (8 atoms, 324 k-points, 6 steps) to 84 s (16 atoms, 352 k-points, 4 steps) on 16 vCPUs (AMD EPYC), summing to 4.7 min.", "Our DFT code, r²SCAN single point, 7 runs (8 atoms, light settings): from 5 s (270 k-points) to 10 s (240 k-points, spin-polarised) on 4 vCPUs (AMD EPYC), summing to 62 s.", "Our DFT code, r²SCAN single point, 21 runs (spin-polarised): from 8 s (16 atoms, 135 k-points, light settings) to 40 s (16 atoms, 352 k-points) on 16 vCPUs, summing to 5.7 min.", "Our DFT code, r²SCAN single point with band energies (16 atoms, 352 k-points, bands at 276 k-points, spin-polarised): 68 s on 16 vCPUs (AMD EPYC).", "Our DFT code, r²SCAN single point with density of states (16 atoms, 108 k-points, 864-point k-mesh for the density of states, spin-polarised): 31 s on 16 vCPUs (AMD EPYC).", "Our DFT code, r²SCAN+SOC single point with density of states (16 atoms, 108 k-points, 864-point k-mesh for the density of states): 1.7 min on 16 vCPUs (AMD EPYC).", "Together these used 3.9 vCPU-hours."]}}